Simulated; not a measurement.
{"material": "amorphous SiO₂/largely crystalline HfO₂ with an oxide layer of 75% Y and 25% Tl", "family": "dipole layers between amorphous silica and largely crystalline hafnia", "design": {"dopant": "Tl", "codopant": "Y", "share": 75}, "added_cations_1e14_per_cm2": {"Tl": 1.81, "Y": 5.44}, "method": "Learned potentials made this structure. NEP89 quenched the two films, and PET-MAD relaxed them, and then, with every mass set to 25 u, melted the middle of the stack at 5000 K, held it at 3200 K for 4.5 ps, cooled it to 1400 K in 9 ps and then to 100 K, and relaxed it. r²SCAN at 500 eV (PAW, Γ point, dipole correction) then relaxed it for up to 12 steps, towards 0.12 eV/Å. Atoms tagged 0 stayed where the potentials put them, and those tagged 2 moved as one body. The undoped stacks' and crystalline oxides' values were calculated beforehand in the DFT code, with the same PAW files. A threshold shift is the vacuum step of a blank, which is the same stack with a layer of HfO₂, less this stack's.", "check_against_measurements": "This method missed its check: for six elements, differences between mean shifts were 0.32 V off, where 0.25 was allowed and predicting no change gives 0.44. That supports a large change's direction, and not its size. The other quantities are unchecked. No measured shift was compared for Tl. Measured with Y alone, in other stacks: −0.14 V for 0.1 nm of its oxide, and −0.22 V for 0.7 nm (Zheng et al., IEEE Transactions on Electron Devices, 2022).", "limits": "There is no silicon channel, gate metal or fixed charge, and the layer was put at the interface by hand. The potentials have no explicit long-range electrostatics. PET-MAD's energies favour large dipoles more than r²SCAN's do, so it probably exaggerates differences between layers. The slab's free faces can set its gap. The melt's height is fixed by an assumed volume for each oxide, which the added thickness mostly repeats.", "note": "This is one small glass. Its step scatters from glass to glass by 0.6 to 1.2 V, depending on the layer, so only the mean of many is a prediction. A state's shares are as the DFT code divides it among the atoms, and another division would give other shares.", "zero_of_the_shifts": "The blank only adds HfO₂ to HfO₂, which should shift nothing, yet its vacuum step lies 0.26 ± 0.05 V from that of the stack with no layer, for an unknown cause. So the zero of these shifts is unsure by about that much, and those from the blank were mostly more negative than the measured ones.", "threshold_shift_of_all_cells_V": {"mean": -0.614, "standard_error": 0.071, "cells": 126, "mean_from_the_stack_with_no_layer": -0.345}, "r2SCAN": {"vacuum_step_hafnia_less_silica_eV": -0.71, "slab_gap_eV": 3.858, "highest_filled_state_shares": {"O": 0.68, "Si": 0.01, "Hf": 0.03, "Tl": 0.26, "Y": 0.02}, "lowest_empty_state_shares": {"O": 0.43, "Si": 0.02, "Hf": 0.19, "Tl": 0.29, "Y": 0.07}, "threshold_shift_V": -0.912, "largest_force_left_eV_per_angstrom": 0.06, "dopants": {"Tl": {"effective_coordination_number": 5.4, "oxygen_bond_angstrom": 2.766, "share_of_its_oxygens_on_Si": 0.64, "share_of_its_oxygens_on_Hf": 0.55}, "Y": {"effective_coordination_number": 5.17, "oxygen_bond_angstrom": 2.234, "share_of_its_oxygens_on_Si": 0.42, "share_of_its_oxygens_on_Hf": 0.67}}, "Si_O_Si_bridges": 41, "oxygens_on_one_Si": 14, "O_O_bonds": 0}, "structure_from_the_learned_potentials": {"cell_angstrom": [10.5, 10.5, 29.0], "elements": "O Si O Si O O O Si Si Si Si O O O O O O O Si O O O O O O O O Si Si O O O Si Si Si Si O O O O O Si O Si Si O O Si O O O Si Si Si O O Si O O O O O O O O O O Si Si O O Si O O O O Hf O Hf O Hf O O O O O O O Hf O O O O Hf O Hf Hf Hf Hf Hf O O O O O O O O Hf Hf O O O O O O O O Hf Hf O O Hf O Hf O O Hf O Hf O Hf O O Hf O Hf O Hf Hf O Hf O O Tl O O Y O Y O Y Y Y O O Y O O O O Tl", "tags": "111000110111011110001100110111010010110011110001111000000001000001000001122112111111121221121221221122221211112111222112122222222112112122121122111111111111111111", "positions_angstrom": [[7.958, 5.052, 12.436], [10.157, 5.089, 16.007], [7.03, 2.03, 10.325], [8.991, 2.382, 6.388], [5.299, 9.043, 7.287], [9.316, 6.219, 5.302], [3.223, 3.327, 13.135], [9.484, 0.102, 13.598], [4.609, 7.704, 7.87], [0.434, 4.678, 10.494], [6.352, 2.365, 11.764], [2.766, 0.672, 13.063], [9.418, 9.768, 7.65], [9.823, 1.641, 13.857], [7.188, 5.38, 9.882], [0.926, 5.633, 11.747], [4.211, 5.242, 9.643], [3.86, 3.095, 8.176], [1.38, 1.75, 6.747], [6.755, 5.609, 5.295], [10.317, 4.428, 17.609], [4.836, 7.765, 9.454], [10.026, 8.776, 5.301], [5.055, 3.831, 6.036], [5.788, 3.87, 11.586], [9.195, 0.811, 9.668], [8.08, 2.36, 7.742], [4.434, 6.605, 10.494], [1.81, 6.95, 12.088], [0.911, 8.251, 12.158], [10.437, 7.407, 7.5], [7.467, 2.333, 12.942], [5.292, 5.45, 5.968], [2.692, 6.386, 6.319], [2.62, 0.938, 9.514], [8.342, 5.941, 8.928], [5.596, 6.398, 11.622], [9.795, 5.538, 9.65], [0.071, 2.704, 6.66], [8.96, 0.892, 5.684], [1.758, 4.275, 9.624], [3.477, 1.92, 12.356], [10.221, 3.464, 11.304], [10.303, 10.392, 10.461], [9.948, 10.167, 6.151], [8.339, 5.241, 7.487], [8.464, 3.611, 5.469], [7.766, 1.355, 9.04], [9.856, 10.38, 12.011], [1.394, 0.115, 10.256], [5.119, 1.499, 12.355], [4.161, 2.634, 6.653], [5.199, 0.071, 7.802], [8.218, 5.172, 5.868], [0.951, 0.298, 6.149], [2.693, 2.35, 5.982], [10.4, 7.28, 5.869], [2.547, 5.174, 7.412], [3.906, 0.121, 8.78], [10.118, 8.841, 9.935], [8.208, 7.57, 8.769], [5.4, 6.366, 7.335], [3.919, 6.022, 5.285], [6.625, 0.3, 8.51], [1.715, 1.569, 8.31], [3.159, 1.907, 10.705], [4.995, 1.237, 6.676], [9.597, 8.398, 8.5], [3.162, 4.442, 8.74], [3.12, 7.67, 7.213], [1.366, 6.71, 5.467], [6.706, 5.184, 11.424], [2.808, 7.851, 17.883], [1.839, 9.703, 23.711], [1.84, 6.205, 23.715], [8.103, 6.231, 19.923], [3.922, 4.438, 19.616], [1.838, 2.703, 23.711], [4.112, 8.085, 16.31], [5.387, 6.223, 20.112], [4.109, 0.948, 19.567], [2.882, 6.189, 19.838], [0.127, 2.844, 20.0], [4.337, 6.3, 15.559], [2.56, 4.274, 18.016], [4.244, 4.456, 21.702], [7.808, 7.828, 17.937], [9.494, 4.461, 21.7], [2.99, 7.954, 23.287], [9.174, 6.366, 15.933], [5.428, 9.633, 20.006], [9.498, 7.953, 21.702], [10.468, 8.169, 17.823], [2.987, 0.954, 23.284], [6.765, 0.956, 21.898], [9.299, 8.014, 19.534], [0.404, 9.703, 22.182], [5.655, 6.205, 22.186], [3.936, 7.951, 19.665], [6.64, 6.198, 18.552], [9.491, 0.96, 21.699], [1.519, 4.456, 21.897], [9.531, 9.707, 23.65], [9.529, 2.708, 23.651], [6.626, 2.603, 16.183], [9.532, 6.205, 23.657], [0.152, 1.062, 18.04], [7.769, 4.608, 18.02], [9.402, 0.898, 19.588], [6.512, 2.897, 18.14], [6.769, 4.457, 21.896], [1.222, 5.536, 15.832], [5.288, 4.583, 18.096], [10.414, 9.637, 14.563], [4.241, 0.955, 21.701], [7.092, 6.205, 23.714], [4.282, 9.706, 23.659], [8.165, 2.506, 19.312], [9.21, 3.353, 13.032], [8.236, 0.956, 23.283], [2.93, 9.73, 19.674], [4.282, 6.203, 23.655], [8.241, 7.954, 23.286], [1.524, 7.955, 21.895], [2.987, 4.453, 23.285], [7.088, 2.707, 23.712], [6.772, 7.954, 21.897], [5.651, 2.706, 22.185], [7.09, 9.704, 23.712], [6.561, 9.603, 18.119], [5.554, 9.463, 16.095], [5.652, 9.704, 22.186], [5.373, 2.76, 19.998], [5.296, 7.831, 18.078], [0.402, 2.706, 22.182], [2.819, 1.188, 17.927], [8.239, 4.456, 23.285], [1.516, 0.954, 21.895], [9.22, 4.48, 19.48], [0.404, 6.206, 22.186], [5.65, 0.957, 18.164], [1.524, 2.626, 18.464], [4.246, 7.961, 21.704], [4.278, 2.705, 23.654], [8.975, 7.664, 12.179], [0.117, 9.658, 20.053], [2.526, 6.901, 13.539], [1.929, 9.398, 13.747], [3.015, 7.092, 11.028], [9.081, 8.537, 16.1], [2.598, 9.246, 15.78], [1.44, 6.174, 18.133], [1.587, 9.8, 17.924], [6.655, 0.683, 15.203], [7.931, 10.327, 16.787], [8.134, 9.823, 19.487], [2.922, 5.052, 14.529], [0.062, 6.168, 19.88], [8.01, 10.038, 13.952], [9.722, 4.116, 14.797], [2.841, 2.648, 19.983], [6.736, 4.898, 15.121]]}, "structure_after_r2SCAN": {"cell_angstrom": [10.5, 10.5, 29.0], "elements": "O Si O Si O O O Si Si Si Si O O O O O O O Si O O O O O O O O Si Si O O O Si Si Si Si O O O O O Si O Si Si O O Si O O O Si Si Si O O Si O O O O O O O O O O Si Si O O Si O O O O Hf O Hf O Hf O O O O O O O Hf O O O O Hf O Hf Hf Hf Hf Hf O O O O O O O O Hf Hf O O O O O O O O Hf Hf O O Hf O Hf O O Hf O Hf O Hf O O Hf O Hf O Hf Hf O Hf O O Tl O O Y O Y O Y Y Y O O Y O O O O Tl", "tags": "111000110111011110001100110111010010110011110001111000000001000001000001122112111111121221121221221122221211112111222112122222222112112122121122111111111111111111", "positions_angstrom": [[7.891, 5.027, 12.354], [10.358, 5.257, 15.721], [7.051, 2.051, 10.275], [8.991, 2.382, 6.388], [5.299, 9.043, 7.287], [9.316, 6.219, 5.302], [3.326, 3.398, 13.038], [9.73, 0.162, 13.582], [4.609, 7.704, 7.87], [0.418, 4.634, 10.453], [6.319, 2.36, 11.686], [2.656, 0.795, 12.875], [9.418, 9.768, 7.65], [9.651, 1.715, 13.928], [7.137, 5.427, 9.845], [0.911, 5.536, 11.729], [4.2, 5.25, 9.631], [3.86, 3.095, 8.176], [1.38, 1.75, 6.747], [6.755, 5.609, 5.295], [10.544, 4.605, 17.298], [4.824, 7.779, 9.456], [10.026, 8.776, 5.301], [5.055, 3.831, 6.036], [5.744, 3.854, 11.491], [9.212, 0.807, 9.668], [8.08, 2.36, 7.742], [4.333, 6.629, 10.472], [1.751, 6.883, 12.024], [0.772, 8.114, 12.235], [10.437, 7.407, 7.5], [7.421, 2.301, 12.872], [5.292, 5.45, 5.968], [2.692, 6.386, 6.319], [2.645, 0.954, 9.484], [8.342, 5.941, 8.928], [5.481, 6.38, 11.614], [9.781, 5.524, 9.642], [0.071, 2.704, 6.66], [8.96, 0.892, 5.684], [1.741, 4.258, 9.585], [3.48, 1.998, 12.245], [10.182, 3.397, 11.213], [10.372, 10.413, 10.421], [9.948, 10.167, 6.151], [8.339, 5.241, 7.487], [8.464, 3.611, 5.469], [7.783, 1.345, 9.021], [10.105, 10.513, 12.003], [1.47, 0.052, 10.191], [5.083, 1.471, 12.209], [4.161, 2.634, 6.653], [5.199, 0.071, 7.802], [8.218, 5.172, 5.868], [0.951, 0.298, 6.149], [2.693, 2.35, 5.982], [10.4, 7.28, 5.869], [2.547, 5.174, 7.412], [3.906, 0.121, 8.78], [10.121, 8.858, 9.934], [8.208, 7.57, 8.769], [5.4, 6.366, 7.335], [3.919, 6.022, 5.285], [6.625, 0.3, 8.51], [1.715, 1.569, 8.31], [3.148, 2.006, 10.604], [4.995, 1.237, 6.676], [9.597, 8.398, 8.5], [3.162, 4.442, 8.74], [3.12, 7.67, 7.213], [1.366, 6.71, 5.467], [6.618, 5.193, 11.363], [3.061, 8.072, 17.474], [2.039, 9.935, 23.356], [2.04, 6.437, 23.36], [8.318, 6.452, 19.627], [4.135, 4.682, 19.253], [2.038, 2.934, 23.356], [4.478, 8.305, 15.989], [5.577, 6.442, 19.768], [4.3, 1.192, 19.195], [3.081, 6.432, 19.465], [0.345, 3.059, 19.653], [4.631, 6.53, 15.232], [2.799, 4.515, 17.625], [4.444, 4.687, 21.346], [8.046, 8.06, 17.652], [9.694, 4.693, 21.345], [3.19, 8.186, 22.932], [9.405, 6.554, 15.657], [5.616, 9.883, 19.67], [9.698, 8.185, 21.347], [10.726, 8.402, 17.504], [3.187, 1.185, 22.929], [6.965, 1.188, 21.543], [9.548, 8.246, 19.217], [0.604, 9.935, 21.826], [5.855, 6.437, 21.831], [4.127, 8.196, 19.307], [6.882, 6.427, 18.263], [9.691, 1.192, 21.344], [1.719, 4.687, 21.542], [9.731, 9.939, 23.294], [9.729, 2.94, 23.296], [6.864, 2.876, 15.874], [9.732, 6.437, 23.302], [0.416, 1.287, 17.689], [8.002, 4.838, 17.717], [9.637, 1.099, 19.216], [6.744, 3.125, 17.836], [6.969, 4.688, 21.54], [1.412, 5.692, 15.512], [5.526, 4.82, 17.757], [10.784, 9.888, 14.572], [4.441, 1.186, 21.346], [7.292, 6.436, 23.359], [4.482, 9.938, 23.304], [8.391, 2.716, 18.981], [9.17, 3.397, 12.927], [8.436, 1.187, 22.928], [3.132, 9.975, 19.22], [4.482, 6.434, 23.3], [8.441, 8.186, 22.93], [1.724, 8.186, 21.54], [3.187, 4.684, 22.93], [7.288, 2.939, 23.357], [6.972, 8.185, 21.542], [5.851, 2.938, 21.83], [7.29, 9.936, 23.357], [6.807, 9.856, 17.872], [5.984, 9.632, 15.801], [5.852, 9.936, 21.831], [5.576, 2.995, 19.641], [5.546, 8.071, 17.786], [0.602, 2.937, 21.827], [3.064, 1.468, 17.521], [8.439, 4.687, 22.93], [1.716, 1.186, 21.54], [9.445, 4.69, 19.166], [0.604, 6.438, 21.83], [5.864, 1.187, 17.815], [1.742, 2.87, 18.103], [4.446, 8.192, 21.349], [4.478, 2.936, 23.298], [8.826, 7.725, 12.131], [0.327, 9.891, 19.716], [2.698, 6.891, 13.325], [2.109, 9.406, 13.489], [2.849, 7.114, 10.84], [9.231, 8.72, 15.859], [3.021, 9.489, 15.389], [1.648, 6.437, 17.776], [1.859, 10.056, 17.392], [7.062, 0.934, 14.992], [8.263, 10.652, 16.648], [8.342, 10.024, 19.25], [3.198, 5.131, 14.421], [0.281, 6.389, 19.527], [8.347, 9.872, 13.906], [9.856, 4.275, 14.543], [3.044, 2.889, 19.622], [6.991, 5.248, 15.006]]}, "run_times": ["melt and quench of 2 cells with the learned potential PET-MAD, 64 runs (162 atoms): 1,993 to 5,493 s each on 4 vCPUs (AMD EPYC, Intel Xeon).", "r²SCAN relaxation, 126 runs (162 atoms): 98 to 1,571 s each on 16 vCPUs (AMD EPYC, Intel Xeon).", "HSE06 single point, 3 runs (162 atoms): 834 to 1,563 s each on 16 vCPUs (Intel Xeon)."]}